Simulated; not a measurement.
{"formula": "C11H8AgN5O3", "space_group": "P-1", "property": "effective masses", "method": {"name": "r²SCAN+rVV10 without spin–orbit coupling or phonons, as the bare bands' conductivity masses, averaged over each edge's carriers at 300 K", "program": "The DFT code and BoltzTraP2 26.3.1"}, "notes": ["A carrier's mass is the harmonic mean over directions.", "The distance to the next band is the least at one k-point, among the states within 0.1 eV of the edge.", "A density-of-states mass gives the effective density of states at 300 K, and can lie under the conductivity mass where a band isn't parabolic.", "Values are capped at 50 mₑ. A heavier mass is only rough, and the interpolation's noise can make it far too light.", "Coordinates of k are in the reciprocal axes of the conventional cell.", "The remaining notes are on the crystal's structure and ground state.", "r²SCAN+rVV10 puts Cu's and Ag's filled d levels too high, so such a compound's gap is typically 0.6 to 1.1 eV too narrow, and can close."], "caution": "Some of these results are doubtful; see the notes after them.", "structure": {"cell": {"a": 8.173, "b": 8.47, "c": 9.554, "alpha": 102.14, "beta": 108.62, "gamma": 108.81}, "sites": [["Ag", "2i", 0.1778, 0.3708, 0.4428], ["C", "2i", 0.1129, 0.6104, 0.8826], ["C", "2i", 0.1323, 0.7526, 1.0013], ["C", "2i", 0.1964, 0.2345, 0.7303], ["C", "2i", 0.2033, 0.4991, 0.9175], ["C", "2i", 0.2245, 0.1363, 0.828], ["C", "2i", 0.2424, 0.7754, 0.1538], ["C", "2i", 0.245, 0.0609, 0.5434], ["C", "2i", 0.2692, -0.0039, 0.7779], ["C", "2i", 0.2762, 0.955, 0.6319], ["C", "2i", 0.3159, 0.5231, 0.0715], ["C", "2i", 0.33, 0.6613, 0.1883], ["O", "2i", 0.2626, 0.1985, 0.234], ["O", "2i", 0.4695, 0.7129, 0.7898], ["O", "2i", 0.4694, 0.6622, 0.5566], ["N", "2i", 0.0132, 0.5511, 0.7222], ["N", "2i", 0.0359, 0.4141, 0.6576], ["N", "2i", 0.1507, 0.3793, 0.7728], ["N", "2i", 0.2094, 0.201, 0.5924], ["N", "2i", 0.4419, 0.2742, 0.2948], ["H", "2i", 0.0626, 0.8385, 0.9739], ["H", "2i", 0.2136, 0.1682, 0.9396], ["H", "2i", 0.2525, 0.0396, 0.4302], ["H", "2i", 0.2623, 0.8845, 0.2496], ["H", "2i", 0.2989, 0.9193, 0.8521], ["H", "2i", 0.3054, 0.8433, 0.5878], ["H", "2i", 0.3865, 0.438, 0.0991], ["H", "2i", 0.4105, 0.6821, 0.3103]], "relaxed_in": "r²SCAN+rVV10", "starting_structure": "a measured one from the Crystallography Open Database"}, "values": {"electron_mass_mₑ": 5.4, "electron_masses_by_direction_mₑ": {"at 4° from [011]": 2.1, "at 5° from the normal to the bc plane": 15, "at 9° from [01−1]": "over 50"}, "electron_density_of_states_mass_mₑ": 8.0, "effective_density_of_conduction_states_at_300_K_per_cm3": 5.7e+20, "conduction_bottom_at": "zone-boundary point k = (0, 0.5, 0)", "distance_to_the_next_conduction_band_eV": 0.14, "hole_mass_mₑ": 37, "hole_masses_by_direction_mₑ": {"at 2° from b": 18, "at 21° from [10−1]": "over 50", "at 16° from the normal to the ab plane": "over 50"}, "hole_density_of_states_mass_mₑ": 12, "effective_density_of_valence_states_at_300_K_per_cm3": 1e+21, "valence_top_at": "zone-boundary point k = (0, 0.5, −0.5)", "distance_to_the_next_valence_band_eV": 0.15}, "ground_state": {"method": "r²SCAN+rVV10", "program": "dft", "energy_above_hull_meV_per_atom": 411, "magnetic_order": "none"}, "notes_on_the_results": {"notes": ["Electrons, whose edge lies at the zone-boundary point k = (0, 0.5, 0): 2.12 mₑ at 4° from [011], 14.6 at 5° from the normal to the bc plane and 56 at 9° from [01−1], with a harmonic mean of 5.39. Their density-of-states mass, with all bands and valleys, is 8.03 mₑ. At the edge's own wavevector, the next band lies 0.46 eV higher. Among the states within 0.1 eV of the edge, that vertical distance falls to about 0.14 eV.", "Holes, whose edge lies at the zone-boundary point k = (0, 0.5, −0.5): 17.5 mₑ at 2° from b, 64 at 21° from [10−1] and 120 at 16° from the normal to the ab plane, with a harmonic mean of 37.1. Their density-of-states mass, with all bands and valleys, is 11.9 mₑ. At the edge's own wavevector, the next band lies 0.35 eV lower. Among the states within 0.1 eV of the edge, that vertical distance falls to about 0.15 eV.", "The remaining notes are on the crystal's structure and ground state.", "Its volume ends 6% smaller than in the measured structure from which it began. The calculation leaves out thermal and zero-point expansion."], "on_the_method": {"known_error": "We have no test on bands as narrow as its electrons' and holes', whose masses depend strongly on the functional, and whose real carriers often hop as small polarons."}}, "run_times": {"this_property": ["r²SCAN+rVV10 single point with band energies, 6 runs (56 atoms, 18 k-points): from 11 s (bands at 1 k-point) to 2.3 min (bands at 320 k-points) on 16 vCPUs, summing to 5.4 min.", "BoltzTraP2, band interpolation and Boltzmann transport (56 atoms, 4 bands, 483 irreducible k-points): 6 s on 4 vCPUs (AMD EPYC).", "Together these used 86 vCPU-minutes."]}}